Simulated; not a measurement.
{"material": "amorphous Sb₁₅Ge₁₃Te₄₈Se₂₄", "nominal_atomic_percent": {"Ge": 13.0, "Sb": 15.0, "Se": 24.0, "Te": 48.0}, "how_its_cells_were_made": "A learned potential (a NEP) cooled 6 melts of about 100 atoms (starting temperature 1200 K) at 0.7 K/ps, under 0.3 GPa, and another, PET-MAD, annealed them. VASP, in r²SCAN+rVV10 without spin, then relaxed each glass's atoms and volume at 0 K. The melts were cooled under a load, which was chosen to bring six trial glasses near their measured densities. So fast a quench leaves more disorder than a real glass has, and the composition may really crystallise or unmix.", "cell": "Number 4 of 6. One cell's values scatter about the glass's.", "atoms_in_the_cell": {"Ge": 13, "Sb": 16, "Se": 24, "Te": 49}, "structure": {"method": "A learned potential's quench, last relaxed in r²SCAN+rVV10 by our DFT code.", "cubic_cell_side_angstrom": 15.08, "positions_angstrom": {"Ge": [[9.59, 13.43, 0.38], [3.54, 1.36, 6.71], [2.29, 13.86, 4.2], [1.84, 10.47, 5.83], [3.59, 14.42, 1.25], [0.66, 8.81, 14.85], [12.43, 8.65, 1.09], [13.66, 10.65, 7.76], [6.32, 8.06, 0.41], [13.83, 3.52, 0.44], [9.82, 6.0, 9.4], [13.92, 3.05, 11.46], [1.81, 3.79, 4.15]], "Sb": [[1.46, 11.86, 9.82], [9.0, 14.71, 4.7], [13.17, 0.07, 14.35], [10.37, 2.05, 1.28], [8.25, 5.65, 1.83], [3.33, 0.44, 12.75], [13.32, 14.93, 10.2], [7.63, 4.66, 12.75], [5.55, 9.69, 9.69], [13.6, 11.6, 12.98], [14.89, 4.67, 6.69], [3.35, 10.37, 2.1], [11.72, 8.0, 4.43], [5.77, 12.3, 13.66], [4.79, 13.48, 9.62], [8.17, 2.98, 8.9]], "Se": [[2.8, 8.14, 0.62], [0.82, 12.0, 4.32], [0.06, 1.86, 9.81], [0.9, 10.53, 13.21], [1.99, 4.07, 1.83], [14.76, 12.71, 8.06], [3.07, 11.09, 7.79], [10.46, 4.1, 8.12], [14.59, 9.43, 1.77], [5.67, 6.28, 1.83], [10.56, 15.04, 13.96], [1.47, 5.93, 5.18], [14.98, 9.15, 6.35], [10.84, 5.71, 11.55], [2.33, 14.36, 9.83], [14.85, 13.81, 12.07], [5.7, 14.47, 11.97], [1.5, 15.01, 2.28], [8.54, 7.45, 14.95], [3.31, 12.73, 14.65], [4.05, 11.18, 11.27], [11.99, 1.69, 11.57], [1.94, 14.72, 6.37], [14.94, 2.68, 4.96]], "Te": [[13.4, 9.23, 9.94], [0.45, 3.08, 13.58], [11.39, 11.39, 6.61], [4.16, 2.69, 4.56], [8.22, 12.01, 4.66], [13.22, 5.48, 10.67], [3.6, 9.04, 4.59], [7.14, 14.34, 0.2], [14.48, 6.89, 13.52], [3.74, 6.82, 9.33], [7.76, 8.8, 7.47], [4.39, 1.52, 0.08], [4.88, 8.46, 13.35], [12.37, 13.79, 5.71], [11.66, 0.85, 7.5], [4.72, 13.38, 3.42], [7.47, 11.78, 8.87], [9.59, 14.67, 8.74], [11.79, 6.33, 2.09], [10.76, 10.27, 2.2], [1.77, 6.58, 11.48], [8.22, 2.2, 11.61], [13.55, 12.69, 0.53], [7.8, 3.23, 0.2], [3.88, 2.83, 11.32], [7.25, 8.78, 11.81], [10.29, 8.51, 8.66], [7.66, 6.49, 5.93], [9.72, 10.89, 14.65], [11.48, 3.99, 14.55], [14.79, 5.4, 1.97], [4.48, 4.86, 7.39], [10.72, 3.33, 3.9], [13.3, 1.39, 1.9], [6.05, 11.84, 6.3], [7.29, 1.09, 3.0], [12.23, 8.71, 13.58], [6.16, 10.35, 1.65], [4.77, 4.59, 13.19], [5.71, 0.66, 7.87], [7.23, 5.59, 9.56], [10.95, 12.95, 10.59], [12.42, 6.18, 6.41], [0.87, 7.93, 9.16], [8.0, 3.36, 4.52], [8.64, 11.57, 11.8], [8.86, 8.09, 3.97], [2.35, 3.28, 8.14], [10.82, 13.87, 2.7]]}}, "density": {"method": "The volume that VASP's r²SCAN+rVV10 gave after the learned potential's quench.", "known_error": "It was about 4% under the measured density in 32 chalcogenide glasses and films.", "g_per_cm3": 5.35}, "thermal_conductivity": {"method": "Calculated by the harmonic theory of Allen and Feldman, in r²SCAN+rVV10 without spin, by our plane-wave PAW DFT code. That relaxed the cell's atoms again at its volume, to 0.003 eV/Å, and found its force constants by perturbation theory, at 300 eV and Γ. They were interpolated to 4×4×4 wavevectors, with the long-ranged forces of the Born charges. A mode's diffusivity sums its couplings to the others by the heat flux, and we gave that sum's delta function a Gaussian's standard deviation of 0.29 meV, which is four spacings of the lower half of the modes. The modes have Bose–Einstein statistics, and the structure is frozen at every temperature. Anharmonicity, the long free paths of sound waves, any electrons' heat and a film's interfaces are left out.", "known_error": "It usually reads low, and it failed its check on changes. For about 35 chalcogenide glasses and films at room temperature, it gave a median of about 0.75 of the measured value, and 0.6 to 1.15 for eight in ten. Most bulk selenides read about 0.7, as did Ge₂Sb₂Te₅, the best-measured film, while one laboratory's films and two Te-rich glasses mostly read high. It followed the changes among bulk Ge–Ga–Se glasses, but among like tellurides it did worse than assuming none. Other temperatures are unchecked, and many such glasses soften or crystallise below 600 K.", "at_300_k_w_per_m_k": 0.136, "along_x_y_and_z_at_300_k_w_per_m_k": [0.129, 0.137, 0.144], "by_temperature_w_per_m_k": {"100 K": 0.128, "150 K": 0.133, "200 K": 0.135, "250 K": 0.136, "300 K": 0.136, "400 K": 0.137, "500 K": 0.137, "600 K": 0.137}}, "dielectric_response": {"method": "Perturbation theory in r²SCAN+rVV10 by our DFT code, on one shifted k-point, with the ions' part from the harmonic modes at Γ. One soft mode can dominate that part in a cell.", "known_error": "These weren't checked against measurements, and defect levels in a quenched cell's gap can inflate them. In 99 chalcogenide cells the electronic constant was a median 6% above that of a method in VASP, and the static one 9%. In this cell, the program warned that the k-points may be too few for this response.", "electronic_dielectric_constant": 15.5, "static_dielectric_constant": 31.5, "mean_born_charges_e": {"Ge": 2.45, "Sb": 3.28, "Se": -2.02, "Te": -0.73}}, "run_times": ["r²SCAN+rVV10 relaxation, perturbation theory with a field and Allen–Feldman sums in our DFT code (102 atoms): 3,839 s on 16 vCPUs (AMD EPYC)."]}